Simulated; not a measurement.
{"formula": "MgHf3N", "space_group": "Cmcm", "property": "relaxed structure and formation energy", "method": {"name": "r²SCAN", "program": "dft", "known_error": "On compounds other than oxides and halides in our tests, it missed measured formation enthalpies by 0.06 eV per atom and volumes by 1.6% on average. Its competing phases and elements may have used any of our builds. Put on one zero, their energies agreed within 0.13 meV per atom in nine of ten, but about one magnetic run in fifty ended in another state."}, "notes": ["A learned potential took the relaxation's first steps, and DFT finished it. No distortion of lower symmetry was looked for, except any that an order of spins or orbitals brings, so the crystal may be unstable against one.", "The values with spin–orbit coupling rest on a further run, with no atom moved. All the others leave it out.", "The hull is built from a list of measured and predicted phases of these elements, in the same method. Most of those were relaxed by a learned potential and then loosely by DFT, which in a few left the potential's cell as it was.", "In our tests the cohesive energies of 22 transition metals missed by 0.4 eV per atom on average, and a compound carries its elements' errors in proportion.", "The states at the Fermi level are averaged over about 0.1 eV.", "A label such as Hf1 counts that element's sites, in the structure's order.", "The formation energy is relative to hcp Mg, hcp Hf and N₂ molecules.", "Our list of phases has no other structure of this formula, so none was compared."], "structure": {"cell": {"a": 3.264, "b": 11.845, "c": 9.186}, "sites": [["Mg", "4c", 0, 0.254, 0.25], ["Hf", "4c", 0, 0.974, 0.25], ["Hf", "8f", 0, 0.377, 0.5296], ["N", "4a", 0, 0, 0]], "relaxed_in": "r²SCAN", "before_relaxation": {"source": "a calculated one from the Alexandria database", "space_group": "Cmcm", "cell": {"a": 3.268, "b": 11.944, "c": 9.213}, "sites": [["Mg", "4c", 0, 0.2541, 0.25], ["Hf", "4c", 0, 0.9752, 0.25], ["Hf", "8f", 0, 0.3777, 0.5286], ["N", "4a", 0, 0, 0]]}}, "values": {"formation_energy_eV_per_atom": -0.742, "energy_above_hull_meV_per_atom": 99, "cohesive_energy_eV_per_atom": 5.86, "band_gap_eV": 0.0, "states_at_fermi_level_per_eV_per_atom": 0.52, "unenhanced_sommerfeld_coefficient_mJ_per_K2_per_mol_of_atoms": 1.23, "density_g_per_cm3": 10.73, "volume_Å3_per_atom": 17.76, "magnetic_order": "none", "formation_energy_with_spin_orbit_eV_per_atom": -0.744, "band_gap_with_spin_orbit_eV": 0.0, "states_at_fermi_level_with_spin_orbit_per_eV_per_atom": 0.52, "dimensions_of_bonding": 3, "is_polar": false, "nearest_neighbours_Å": {"Hf–N": 2.2, "Mg–Hf": 2.95}, "neighbours": {"Mg": "9 Hf at 2.95 to 3.32 Å and 2 Mg at 3.26 Å", "Hf1": "2 N at 2.32 Å (165° apart), 3 Mg (2 at 3.07 and 1 at 3.32 Å) and 10 Hf (4 at 3.14, 4 at 3.25 and 2 at 3.26 Å)", "Hf2": "2 N at 2.20 Å (95° apart), 3 Mg (1 at 2.95 and 2 at 3.03 Å) and 9 Hf at 2.97 to 3.46 Å", "N": "6 Hf (4 at 2.20 and 2 at 2.32 Å) [NHf₆ octahedron, angles 85 to 95°]"}, "lowest_mixture_of_other_formulas": [{"formula": "Hf3N", "space_group": "P6_322", "share_of_atoms": 0.8, "formation_energy_eV_per_atom": -1.051, "structure_is_from": "Alexandria"}, {"formula": "Mg", "share_of_atoms": 0.2}], "energy_above_that_mixture_meV_per_atom": 99}, "notes_on_the_results": {"notes": ["The relaxed crystal is itself among the listed phases, one built by analogy with a form of Hf₃ZnN.", "No lower state came from starting with parallel or opposed spins."]}, "run_times": {"relaxation_and_ground_state": ["The learned potential PET-MAD, first guess at the structure, which DFT may not use (10 atoms): 12 s on 4 vCPUs (AMD EPYC).", "r²SCAN single point, 9 runs (10 atoms): from 9 s (192 k-points, light settings) to 89 s (180 k-points, spin-polarised, light settings) on 4 vCPUs, summing to 5.0 min.", "r²SCAN single point, 3 runs (spin-polarised, light settings): from 10 s (10 atoms, 180 k-points) to 28 s (20 atoms, 96 k-points) on 16 vCPUs, summing to 63 s.", "r²SCAN relaxation (10 atoms, 192 k-points, 6 steps): 8 s on 16 vCPUs (AMD EPYC).", "r²SCAN relaxation (10 atoms, 600 k-points, 3 steps): 3 s on one H100 GPU.", "r²SCAN single point with band energies (10 atoms, 288 k-points, bands at 242 k-points): 43 s on 4 vCPUs (Intel Xeon 6975P-C).", "r²SCAN single point with density of states (10 atoms, 108 k-points, 864-point k-mesh for the density of states): 11 s on 16 vCPUs (Intel Xeon).", "r²SCAN+SOC single point with density of states (10 atoms, 108 k-points, 864-point k-mesh for the density of states): 2.4 min on 4 vCPUs (Intel Xeon Platinum 8488C).", "Together these used 55 vCPU-minutes and 3 s of an H100."]}}